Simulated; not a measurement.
{"step": "Ni(CH3)Cl* → NiCl* + CH3*", "face": "NiAl(100)", "about": "Part of a network of reactions for the thermal atomic layer deposition of NiAl on itself. The slab was cut from the crystal at rev-vdW-DF2's lattice (a = 2.881 Å), and is 8.6 Å thick, with its lowest 57% of atoms held and Al outermost. In rev-vdW-DF2 its surface energy is 26% above that of the lowest face that was tried, (110), at chemical potentials midway between those of the film's equilibria with its two neighbouring solids. In rev-vdW-DF2's tests of this slab with Cl, CO and an adatom, a finer k-mesh than the energies' moved an energy of adsorption by up to 0.02 eV (1.4%), a wider cell (where the site was the same) by 0.007 eV (0.4%), and more held layers by 0.03 eV (1.9%), where the percentages are of those energies' mean size.", "method": "Plane-wave PAW DFT in our DFT code. rev-vdW-DF2 made the structures and vibrations, from starts that learned potentials proposed, and r²SCAN+rVV10, optB88-vdW and RPBE are single points on those structures. optB88-vdW is close kin to rev-vdW-DF2, so their agreement shows little, and RPBE has no dispersion, so it binds large fragments too weakly. A star marks what is adsorbed. Each fragment is alone in its cell on a clean face, where a film that grows is crowded and rough. Energies are electronic, with no zero-point energy unless they say so. The slab is Al48Ni36, with its lowest 48 atoms held, in a cell of 1.00 nm² by 25 Å, with a dipole correction. Its k-mesh is 2×2 shifted for structures and 3×3 shifted for energies, which are extrapolated from a Gaussian smearing of 0.2 eV. Each energy had a search for lower electronic states. rev-vdW-DF2's also tested for a magnet, and the other methods have spin only where it found one. Wavenumbers are with the slab held still, so by the reduced mass the stretch of a bond to one of its atoms is too low, by up to about half where that atom is much the lighter. Reactants and products are each at their lowest found, and apart, from runs that aren't among those timed here. Atoms count as bonded within 1.22 times the sum of their covalent radii plus 0.1 Å, and hollows of different stacking aren't told apart.", "search": "The learned potential PET-MAD began 18 scans and 40 guesses with the bonds half made, and refined the lowest, which it also tried at 24 other places. Another learned potential climbed from 32 copies of the lowest tops. DFT tried 1 of the lowest paths, and a lower one may exist. Moves between sites and conformers are taken to be faster than the step. One calculator jumped between all these structures, which is the likely cause of any warning on its trajectory's energy.", "known_errors": ["Against 15 barriers of small molecules on Ru, Rh, Ir and NiAl, derived from measurements (three are those of functionals that match molecular beams, one of them RPBE), the mean absolute error was 0.41 eV (46% of the mean size) in rev-vdW-DF2, 0.50 (55%) in r²SCAN+rVV10, 0.35 (39%) in optB88-vdW and 0.16 (18%) in RPBE. On average rev-vdW-DF2 put the 7 from the gas 0.56 eV (77%) too low, the 5 splittings on the surface 0.29 eV (31%) too low and the 3 recombinations 0.28 eV (22%) too high. In rev-vdW-DF2, 29 differences between them of over 0.2 eV (0.87 on average) were 58% off, and 86% had the right sign. So rev-vdW-DF2 missed our pass mark (0.2 eV and 25%, with differences under 50% off and 85% right in sign). RPBE met it. Trends between faces are barely tested. No measured case had a halogen, a precursor or a large ligand, or was on Mo or a silicide.", "In all 26 whole reactions that were checked against tabulated enthalpies (of metal halides, carbonyls and RuO₄), all four methods put the way from the gaseous precursor to the film too far uphill, by a mean 1.6 to 1.9 eV a molecule (47% to 57% of the mean size). Their spread doesn't show this error, and how it's shared among the steps is unknown.", "A random 162 steps were searched again on PET-MAD alone, about three times as hard and from another seed. In rev-vdW-DF2 its top was over 0.1 eV lower (about 14% of a typical barrier) in 24, and that much higher in 11. Only 10 of the lower ones were converged saddles that lead to the products, and those were at most 0.5 eV lower.", "As a test of the program alone, VASP made r²SCAN+rVV10 single points on the same structures for 1099 steps of smaller fragments without spin. Its barriers differed from our DFT code's by a mean 0.004 eV (0.6% of their mean size), and by at most 0.03."], "outcome": "The top is a saddle that was converged on DFT's forces, with a negative curvature along its mode. DFT relaxations from its two sides gave the structures before and after it. Those could stop at 0.05 eV/Å, so either may be a shelf and no true minimum.", "top_above_the_reactants_eV": {"rev-vdW-DF2": 0.48, "r²SCAN+rVV10": 0.54, "optB88-vdW": 0.46, "RPBE": 0.45, "range": "0.09 eV, 19% of their mean size (0.08 eV without RPBE)"}, "reaction_energy_eV": {"rev-vdW-DF2": -0.14, "r²SCAN+rVV10": -0.02, "optB88-vdW": -0.19, "RPBE": -0.27, "range": "0.25 eV, 161% of their mean size (0.17 eV without RPBE)", "signs": "too near zero to tell"}, "rates": {"about": "By transition-state theory, at kT/h over the highest in free energy of the top and the two sides, with no tunnelling, diffusion or count of equivalent paths. Where two fragments meet, a constant is per site, and is to be multiplied by both coverages. The adsorbate's atoms vibrate harmonically on a rigid slab, with imaginary modes and those under 50 cm⁻¹ raised to that, which understates the entropy of what is loosely bound.", "°C": [200, 300, 400], "forward": {"rev-vdW-DF2_zero_point_change_to_the_top_eV": -0.03, "rev-vdW-DF2_prefactor_over_the_top_at_300_°C_per_s": "8.6e+12", "log10_rate_constant_per_s": {"rev-vdW-DF2": [8.2, 9.1, 9.7], "r²SCAN+rVV10": [7.5, 8.5, 9.2], "optB88-vdW": [8.4, 9.2, 9.8], "RPBE": [8.5, 9.3, 9.9], "range": [1.0, 0.8, 0.7], "range_without_RPBE": [0.9, 0.7, 0.6]}}, "backward": {"rev-vdW-DF2_zero_point_change_to_the_top_eV": -0.03, "rev-vdW-DF2_prefactor_over_the_top_at_300_°C_per_s": "8.1e+11", "log10_rate_constant_per_s": {"rev-vdW-DF2": [5.7, 6.8, 7.6], "r²SCAN+rVV10": [6.3, 7.3, 8.0], "optB88-vdW": [5.3, 6.4, 7.2], "RPBE": [4.5, 5.8, 6.7], "range": [1.8, 1.5, 1.3], "range_without_RPBE": [1.0, 0.9, 0.8]}}}, "in_rev-vdW-DF2": {"apart": {"Ni(CH3)Cl*": "Ni to 4 Al and 1 Ni; C to 1 Al; Cl to 1 Al", "NiCl*": "Ni to 4 Al and 1 Ni; Cl to 1 Al", "CH3*": "C to 1 Al"}, "along_the_path": {"before": {"eV_against_the_top_on_the_structures_mesh": -0.49, "parting_Ni1–C2_Å": 2.17, "bonded": "Ni to 4 Al and 1 Ni; C to 1 Al; Cl to 1 Al"}, "top": {"eV_against_the_top_on_the_structures_mesh": 0.0, "parting_Ni1–C2_Å": 3.26, "bonded": "Ni to 4 Al and 1 Ni; C to 2 Al; Cl to 1 Al"}, "after": {"eV_against_the_top_on_the_structures_mesh": -0.56, "parting_Ni1–C2_Å": 4.61, "bonded": "Ni to 4 Al; C to 1 Al; Cl to 1 Al"}}, "at_the_top": {"bonds_to_the_slab_Å": {"Ni1–Al(s)": [2.35, 2.37, 2.41, 2.48], "Ni1–Ni(s)": [2.69], "C2–Al(s)": [2.13, 2.39], "Cl6–Al(s)": [2.34]}, "own_bonds_Å": {"C2–H3": 1.13, "C2–H4": 1.1, "C2–H5": 1.1, "Ni1–Cl6": 2.25}, "bader_charge_e": -2.77, "bader_charges_e": {"Ni1": -1.23, "C2": -0.78, "H3": -0.09, "H4": 0.02, "H5": 0.03, "Cl6": -0.73}, "work_function_eV": {"clean": 4.22, "with_it": 4.31}, "d_band_centre_of_the_bonded_atoms_when_clean_eV": -1.98, "largest_move_of_a_slab_atom_Å": 0.19, "wavenumbers_cm-1": "64 70 119 147 156 162 182 202 294 379 520 611 1211 1323 1382 2680 2920 2996", "structure_Å": "Ni1 0.00 0.00 1.30; C2 0.22 3.20 1.88; H3 0.67 4.23 2.01; H4 0.88 2.55 2.47; H5 -0.75 3.33 2.40; Cl6 -1.91 -0.30 2.45; Ni(s) -0.10 0.14 -1.39; Al(s) -0.37 2.15 0.13; Al(s) 1.96 0.44 0.04; Al(s) -2.08 -0.29 0.12; Al(s) 0.39 -1.91 -0.01; Al(s) 1.08 4.34 -0.04"}}, "doubts": ["Some of these results are doubtful; see the notes after them."], "notes_on_the_results": {"doubts": ["On a rigid slab the saddle has no imaginary mode, so its lowest one is left out of the rates."]}, "run_times": ["a search for a fragment's poses with the learned potential PET-MAD (90 atoms): 626 s on 16 vCPUs (Intel Xeon).", "a search for a step's saddles with the learned potential PET-MAD (90 atoms): 914 s on 16 vCPUs (AMD EPYC).", "rev-vdW-DF2 search for a saddle and its ends in our DFT code, with the learned potential PET-MAD choosing the steps (90 atoms): 578 s on 16 vCPUs (Intel Xeon).", "rev-vdW-DF2 relaxation of a slab in our DFT code (84 atoms): 53 s on 16 vCPUs (Intel Xeon).", "rev-vdW-DF2 single point on a slab in our DFT code, with a search for lower electronic states, 3 runs (84 to 90 atoms): 25 to 516 s each on 16 vCPUs (AMD EPYC, Intel Xeon).", "r²SCAN+rVV10 single point on a slab in our DFT code, with a search for lower electronic states, 2 runs (84 to 90 atoms): 214 to 335 s each on 16 vCPUs (Intel Xeon).", "optB88-vdW single point on a slab in our DFT code, with a search for lower electronic states, 2 runs (84 to 90 atoms): 37 to 61 s each on 16 vCPUs (AMD EPYC, Intel Xeon).", "RPBE single point on a slab in our DFT code, with a search for lower electronic states, 2 runs (84 to 90 atoms): 58 to 84 s each on 16 vCPUs (Intel Xeon).", "searches for saddles and their ends with a learned potential, and not DFT (90 atoms): 21 s on one shared H100.", "rev-vdW-DF2 force constants of an adsorbate by finite differences in our DFT code (90 atoms): 473 s on 16 vCPUs (AMD EPYC)."]}